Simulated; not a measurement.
{"formula": "Ga2TiO5", "space_group": "P2_1", "property": "Seebeck coefficient against doping and temperature", "of": {"carriers": "holes"}, "method": {"name": "Boltzmann equation at a constant relaxation time, on r²SCAN's bands with spin–orbit coupling", "program": "The DFT code and BoltzTraP2 26.3.1", "known_error": "In our only tests with gaps over 1 eV in r²SCAN, on three oxides and TiCoSb, whose gaps reach 2.2 eV, it fell short of all 14 measured coefficients, typically by a third. Our checks add no k-points between the lines that a note describes, so a value can occasionally be off by several times what they show, above all where many bands cross near an edge, as in a supercell."}, "notes": ["Each mass is that of one parabolic band with as many holes and the same conductivity or Seebeck coefficient.", "The values without an axis are for grains of all orientations side by side. In so low a symmetry the axes are the conductivity's principal ones, which are found anew at each doping and temperature.", "While one sign of carrier conducts, the coefficient depends on how the relaxation time changes with energy, and not on its length. The second set of values has scattering in proportion to the density of states, which in doped crystals missed measurements by more, nearly always falling short, and sometimes had the wrong sign.", "Doping only moves the Fermi level in the static crystal's bands, which is crude at 10²¹ per cm³. Phonon drag and polarons are left out, and whether the crystal can be so doped or so heated isn't calculated.", "The remaining notes are on the crystal's structure and ground state.", "In a wide-gap oxide of Ti, V, Nb, Ta, Mo or W, the gap in r²SCAN is typically 0 to 15% below the measured edge of absorption, by our tests."], "caution": "Some of these results are doubtful; see the notes after them.", "values": {"net_doping_per_cm3": [1e+18, 1e+19, 1e+20, 1e+21], "seebeck_coefficient_microvolt_per_K": {"300 K": [598, 401, 212, 87], "600 K": [729, 531, 336, 166], "900 K": [806, 608, 411, 224]}, "seebeck_coefficient_with_scattering_by_density_of_states_microvolt_per_K": {"300 K": [541, 343, 151, -16], "600 K": [643, 444, 248, 63], "900 K": [713, 515, 317, 125]}, "seebeck_coefficient_by_axis_microvolt_per_K": {"best conducting": {"300 K": [591, 394, 205, 77], "600 K": [717, 519, 324, 153], "900 K": [793, 595, 398, 211]}, "second": {"300 K": [585, 387, 197, 112], "600 K": [732, 535, 344, 183], "900 K": [816, 617, 420, 231]}, "third": {"300 K": [643, 446, 254, 71], "600 K": [749, 551, 352, 169], "900 K": [817, 619, 422, 236]}}, "conductivity_over_relaxation_time_1e18_per_ohm_m_s": {"300 K": [0.012, 0.12, 1.1, 6.9], "600 K": [0.0063, 0.062, 0.6, 4.6], "900 K": [0.0037, 0.037, 0.36, 3.2]}, "conductivity_over_relaxation_time_by_axis_1e18_per_ohm_m_s": {"best conducting": {"300 K": [0.018, 0.18, 1.7, 9.4], "600 K": [0.0086, 0.086, 0.83, 6.0], "900 K": [0.0048, 0.048, 0.47, 4.0]}, "second": {"300 K": [0.012, 0.12, 1.1, 6.5], "600 K": [0.0055, 0.055, 0.54, 4.4], "900 K": [0.0034, 0.034, 0.34, 3.1]}, "third": {"300 K": [0.0065, 0.065, 0.67, 4.6], "600 K": [0.0046, 0.046, 0.44, 3.4], "900 K": [0.0029, 0.029, 0.28, 2.4]}}, "fermi_level_below_the_valence_band_top_eV": {"300 K": [-0.12, -0.06, 0.01, 0.1], "600 K": [-0.32, -0.2, -0.08, 0.05], "900 K": [-0.56, -0.38, -0.2, -0.01]}, "conductivity_mass_in_electron_masses": {"300 K": [2.3, 2.3, 2.5, 4.1], "600 K": [4.5, 4.5, 4.7, 6.1], "900 K": [7.6, 7.6, 7.8, 8.9]}, "seebeck_mass_in_electron_masses": {"300 K": [2.3, 2.3, 2.3, 3.0], "600 K": [3.1, 3.1, 3.2, 3.6], "900 K": [3.8, 3.8, 3.8, 3.9]}, "highest_power_factor_over_relaxation_time_1e10_W_per_m_K2_s": {"300 K": 5.6, "600 K": 13, "900 K": 16}, "doping_at_that_power_factor_per_cm3": {"300 K": 3e+20, "600 K": 1e+21, "900 K": 1e+21}, "seebeck_coefficient_at_that_power_factor_microvolt_per_K": {"300 K": 145, "600 K": 166, "900 K": 224}, "gap_of_these_bands_eV": 3.59}, "structure": {"cell": {"a": 5.217, "b": 9.892, "c": 7.319, "beta": 110.52}, "sites": [["Ga", "2a", 0.1212, 0, 0.4047], ["Ga", "2a", 0.223, 0.3113, 0.9298], ["Ga", "2a", 0.223, 0.6852, 0.9313], ["Ga", "2a", 0.2285, 0.6831, 0.4321], ["Ti", "2a", 0.1407, 0.9992, 0.9091], ["Ti", "2a", 0.2408, 0.3109, 0.4349], ["O", "2a", 0.0151, 0.4988, 0.3729], ["O", "2a", 0.0124, 0.5014, 0.8841], ["O", "2a", 0.1115, 0.683, 0.1555], ["O", "2a", 0.1316, 0.3336, 0.6558], ["O", "2a", 0.1237, 0.3224, 0.1577], ["O", "2a", 0.1131, 0.6744, 0.6511], ["O", "2a", 0.3988, 0.1346, 0.4788], ["O", "2a", 0.4067, 0.1308, 0.9737], ["O", "2a", 0.4027, 0.8662, 0.972], ["O", "2a", 0.4024, 0.865, 0.4802]], "relaxed_in": "r²SCAN", "starting_structure": "a calculated one from the Materials Project"}, "ground_state": {"method": "r²SCAN", "program": "dft", "energy_above_hull_meV_per_atom": 40, "magnetic_order": "none"}, "notes_on_the_results": {"notes": ["The bands have a gap of 3.59 eV, against a gap of 3.59 eV without spin–orbit coupling.", "Within 0.3 eV of their top, the valence bands have maxima at Γ (one valley), at the zone-boundary point k = (0, 0.5, 0) (one valley, 0.15 eV lower), at Γ (one valley, 0.20 eV lower), at a point near k = (0, 0, 0.3) (2 valleys, in one spin–orbit branch, 0.22 eV lower) and further off at other points. Here k is in the reciprocal axes of the conventional cell. Valleys with a barrier of under 15 meV between them count as one. Where the coupling parts the spins, a valley that is named for a point may lie beside it. Where two bands cross, the interpolation can make the crossing look like a valley.", "The sums count the calculated bands' states within 1.2 eV of the band edges, with BoltzTraP2's limit on the Fermi function's argument (fd._FD_XMAX) set to 60. For the second set, our script finds the mean squared velocity at each energy in bins of 0.005 meV, on up to eight randomly shifted k-meshes.", "BoltzTraP2 interpolated the bands from 252 k-points that symmetry leaves distinct, and misses further points near the edges by about 1 meV. The crystal's lattice planes lie up to 9.9 Å apart, so each k-point near a band edge was put on a line of 12 across the zone, at right angles to those planes. As a check, the sums were repeated with lines of half as many, and with a Fourier series that is smoother from one line to the next, each time with other random shifts. That changes the given tables of Seebeck coefficients and conductivities by 5% or less, with a coefficient's size taken as at least 86 μV/K and at most 500.", "The highest power factor is sought among the dopings of 10¹⁷ to 10²¹ per cm³ that give the coefficient the carriers' own sign, and leave the Fermi level within 0.5 eV of the gap. At 600 and 900 K it is still rising at one of those limits."]}, "run_times": {"this_property": ["r²SCAN+SOC single point with band energies, 2 runs (32 atoms, 36 k-points): 2.3 min (bands at 63 k-points) and 2.5 min (bands at 42 k-points) on 16 vCPUs (Intel Xeon).", "r²SCAN+SOC single point with band energies, 2 runs (32 atoms, 36 k-points): 3.4 min (bands at 88 k-points) and 5.3 min (bands at 89 k-points) on 16 vCPUs (Intel Xeon).", "BoltzTraP2, band interpolation and Boltzmann transport, 3 runs (32 atoms, 60 bands): from 30 s (134 irreducible k-points) to 61 s (252 irreducible k-points) on 4 vCPUs (AMD EPYC), summing to 2.2 min.", "BoltzTraP2, band interpolation and search for valleys (32 atoms, 60 bands, 81 irreducible k-points): 3 s on 4 vCPUs (AMD EPYC).", "Together these used 3.8 vCPU-hours."]}}